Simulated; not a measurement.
{"formula": "SrTiN2", "space_group": "P4/nmm", "property": "relaxed structure and formation energy", "method": {"name": "r²SCAN", "program": "dft", "known_error": "On compounds other than oxides and halides in our tests, it missed measured formation enthalpies by 0.06 eV per atom and volumes by 1.6% on average. Its competing phases and elements may have used any of our builds. Put on one zero, their energies agreed within 0.13 meV per atom in nine of ten, but about one magnetic run in fifty ended in another state."}, "notes": ["A learned potential took the relaxation's first steps, and DFT finished it. No distortion of lower symmetry was looked for, except any that an order of spins or orbitals brings, so the crystal may be unstable against one.", "The hull is built from a list of measured and predicted phases of these elements, in the same method. Most of those were relaxed by a learned potential and then loosely by DFT, which in a few left the potential's cell as it was.", "In our tests the cohesive energies of 22 transition metals missed by 0.4 eV per atom on average, and a compound carries its elements' errors in proportion.", "A label such as N1 counts that element's sites, in the structure's order.", "The formation energy is relative to fcc Sr (ferromagnetic in r²SCAN, unlike the real metal; the moments lower that metal by about 8 meV per Sr atom), ω-Ti (lower in r²SCAN than its usual form) and N₂ molecules.", "Our list of phases has no other structure of this formula, so none was compared.", "The gap in r²SCAN is typically 20 to 30% too narrow, by our tests."], "values": {"formation_energy_eV_per_atom": -1.609, "energy_above_hull_meV_per_atom": 0, "cohesive_energy_eV_per_atom": 5.62, "band_gap_eV": 1.18, "gap_is_direct": true, "least_direct_gap_eV": 1.18, "density_g_per_cm3": 4.68, "volume_Å3_per_atom": 14.49, "magnetic_order": "none", "dimensions_of_bonding": 3, "is_polar": false, "nearest_neighbours_Å": {"Ti–N": 1.82, "Sr–N": 2.61}, "neighbours": {"Sr": "5 N (1 at 2.61 and 4 at 2.75 Å) [SrN₅ square pyramid; 4 more N at 3.25 Å]", "Ti": "5 N (1 at 1.82 and 4 at 2.05 Å) and 4 Ti at 3.05 Å [TiN₅ square pyramid]", "N1": "4 Ti at 2.05 Å", "N2": "1 Ti at 1.82 Å and 5 Sr (1 at 2.61 and 4 at 2.75 Å)"}, "shortest_distances_of_other_pairs_Å": {"Sr–Ti": 3.27, "Sr–Sr": 3.71}, "lowest_mixture_of_other_formulas": [{"formula": "SrTi2N3", "space_group": "Immm", "share_of_atoms": 0.6, "formation_energy_eV_per_atom": -1.672, "structure_is_from": "Alexandria"}, {"formula": "Sr5Ti2N6", "space_group": "P-1", "share_of_atoms": 0.325, "formation_energy_eV_per_atom": -1.303, "structure_is_by_analogy": true}, {"formula": "SrN2", "space_group": "I4/mmm", "share_of_atoms": 0.075, "formation_energy_eV_per_atom": -0.654, "structure_is_from": "the Materials Project"}], "energy_above_that_mixture_meV_per_atom": -134}, "measured": ["Measured: band gap 1.63 eV (polycrystal, optical absorption edge)."], "structure": {"origin_choice": 2, "cell": {"a": 3.879, "c": 7.706}, "sites": [["Sr", "2c", 0.25, 0.25, 0.3382], ["Ti", "2c", 0.25, 0.25, 0.9133], ["N", "2a", 0.75, 0.25, 0], ["N", "2c", 0.25, 0.25, 0.6765]], "relaxed_in": "r²SCAN", "before_relaxation": {"source": "a calculated one from the Materials Project", "space_group": "P4/nmm", "origin_choice": 2, "cell": {"a": 3.888, "c": 7.71}, "sites": [["Sr", "2c", 0.25, 0.25, 0.3383], ["Ti", "2c", 0.25, 0.25, 0.9134], ["N", "2a", 0.75, 0.25, 0], ["N", "2c", 0.25, 0.25, 0.6758]]}}, "notes_on_the_results": {"notes": ["Through its 5 N, Sr shares edges with 8 Sr, and corners with 4 Sr (Sr–N–Sr 175°) and 5 Ti. Through its 5 N, Ti shares edges with 4 Ti, and corners with 5 Sr and 4 Ti (Ti–N–Ti 142°).", "The relaxed crystal is itself among the listed phases, one from the Materials Project, and the Materials Project or the COD lists a sample in its space group.", "No lower state came from starting with parallel or opposed spins.", "The band gap is direct, at Γ."]}, "run_times": {"relaxation_and_ground_state": ["r²SCAN single point, 4 runs (8 atoms): from 3 s (75 k-points, light settings) to 7 s (72 k-points, spin-polarised) on 4 vCPUs, summing to 20 s.", "r²SCAN relaxation (8 atoms, 72 k-points, 6 steps): 5 s on 4 vCPUs (AMD EPYC).", "r²SCAN single point with band energies, 5 runs (8 atoms, 72 k-points): from 3 s (bands at 10 k-points) to 6 s (bands at 9 k-points) on 4 vCPUs, summing to 23 s.", "Together these used 3.2 vCPU-minutes."]}}